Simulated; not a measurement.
{"formula": "ZnMnTiS4", "space_group": "Imma", "property": "orbital make-up of the electronic states", "method": {"name": "r²SCAN, with Löwdin's projections of the states", "program": "our DFT code", "known_error": "In our tests on 61 crystals, our DFT code and VASP agreed within 0.05 eV on a centre and 1 point on a share nine times in ten, but another choice of orbitals often changes a share by 10 to 60% of itself, and typically moves a centre by 0.1 eV, or by 0.3 for an early metal's d and 0.7 for a metal's p."}, "notes": ["Our DFT code projects the states on free atoms' orbitals, made orthogonal by Löwdin's method, and our own script averages over energy, so counts and shares are approximate.", "A shell's centre is the mean energy of the middle 80% of its filled states, over all its element's atoms, and its marks are the means around their 10% and 90% points. Its count includes its share of the bonds, so a formally empty shell has one too.", "In our tests against measurement (in arXiv:1505.05245 and arXiv:2007.11150), r²SCAN put the d states of Zn and Cd 1.6 to 3.2 eV too high.", "Energies are from the Fermi level, and states are counted down to −12 eV, or −17 for Zn 3d, Ti 3d and S 3p. A shell may have gaps between its marks, so its centre is a mean and needn't be a level. Weight in a distant band can pull a mark far out, and the centre too.", "Densities of states are of both spins, and are converged to about 5%, except beside narrow peaks and in dips. Those at the Fermi level are averaged over about 0.1 eV, so beside a steep edge they take in its tail.", "The rest of the states lies in shells that aren't named, such as most elements' outer s, or in no orbital, as between the atoms. Most metals' empty p shells aren't projected on, so their neighbours' counts and shares take in part of that weight.", "The remaining notes are on the crystal's structure and ground state.", "Without a U, r²SCAN can turn an insulating sulfide or selenide with moments into a metal, as r²SCAN did GaV₄S₈ in our tests, though most such metals had no gap in HSE06 either.", "r²SCAN can give a metal moments that are too large, or that the real one lacks, and can choose the wrong order."], "caution": "The crystal's structure or ground state is in some doubt; see the notes after the results.", "structure": {"cell": {"a": 7.11, "b": 7.142, "c": 10.411}, "sites": [["Zn", "4e", 0, 0.25, 0.6142], ["Mn", "4a", 0, 0, 0], ["Ti", "4c", 0.25, 0.25, 0.25], ["S", "8h", 0, 0.0126, 0.2495], ["S", "8i", 0.2372, 0.25, 0.0158]], "relaxed_in": "r²SCAN", "starting_structure": "a calculated one from the Alexandria database"}, "values": {"filled_shells": {"Zn 3d": {"electrons_per_atom": 10.0, "centre_eV": -7.4, "lower_mark_eV": -7.6, "upper_mark_eV": -6.6}, "Mn 3d": {"electrons_per_atom": 5.3, "centre_eV": -3.21, "lower_mark_eV": -4.7, "upper_mark_eV": -1.1}, "Ti 3d": {"electrons_per_atom": 2.6, "centre_eV": -3.47, "lower_mark_eV": null, "upper_mark_eV": -0.6}, "S 3p": {"electrons_per_atom": 4.9, "centre_eV": -3.59, "lower_mark_eV": -5.9, "upper_mark_eV": -1.6}}, "states_at_the_fermi_level_per_eV_per_atom": 0.28, "mean_states_per_eV_per_atom_in_ranges_from_the_fermi_level": {"−1.5 to 0 eV": 0.25, "−0.3 to 0 eV": 0.36, "0 to 0.3 eV": 0.25, "0 to 1.5 eV": 0.57}, "shares_at_the_fermi_level_percent": {"Ti 3d": 38, "S 3p": 36, "Mn 3d": 19, "the rest": 7}, "states_at_the_fermi_level_per_eV_per_atom_of_its_element": {"Zn 3d": 0.008, "Mn 3d": 0.37, "Ti 3d": 0.76, "S 3p": 0.18}}, "ground_state": {"method": "r²SCAN", "program": "our DFT code", "energy_above_hull_meV_per_atom": 54, "magnetic_order": "antiferromagnetic", "kind_of_order_is_decided_in_this_method": false}, "notes_on_the_results": {"notes": ["Part of Ti 3d lies far down, among the s bands, which pull its lower mark down to −8.4 eV, so that isn't given as a value.", "Within 1.5 eV of the Fermi level the density of states, per eV and atom and averaged over about 0.1 eV, is highest (1.09) at +1.10 eV. It stays above half of that from +0.58 to +1.23 eV. Within 1.5 eV of the Fermi level it is lowest (0.038) at the upper end of that range.", "The remaining notes are on the crystal's structure and ground state.", "The magnetic order is undecided, since the lowest states are too close to rank with confidence."]}, "run_times": {"this_property": ["Our DFT code, r²SCAN single point with density of states (14 atoms, 7×7×7 k-mesh, 13×13×13 k-mesh for the density of states, spin-polarised): 3.0 min on 16 vCPUs (AMD EPYC)."]}}